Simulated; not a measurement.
{"formula": "PbMn2O6", "space_group": "P-31m", "property": "band gap", "method": {"name": "HSE06, without phonons or spin–orbit coupling, but for the values that name the coupling", "program": "dft", "known_error": "In our tests on 44 magnetic insulators of 3d metals, HSE06 missed the measured gap, mostly an edge of absorption, by 0.7 eV on average, and was usually too wide."}, "notes": ["Whether the gap is direct is judged in the zone of the magnetic cell, which is twice as large as the crystal's primitive cell and folds its bands.", "That is with the moments along c, and is only an estimate, since a magnet's band edges may be other states in the two methods.", "The remaining notes are on the crystal's structure and ground state.", "r²SCAN+U can choose the wrong magnetic order, or give one to a crystal that really has none."], "values": {"band_gap_eV": 2.21, "gap_type": "indirect", "least_direct_gap_eV": 2.39, "band_gap_with_spin_orbit_eV": 2.23, "sizes_of_the_largest_moments_within_atomic_spheres_μB": {"Mn": 2.57}}, "structure": {"cell": {"a": 4.934, "c": 4.577}, "sites": [["Pb", "1a", 0, 0, 0], ["Mn", "2d", "1/3", "2/3", 0.5], ["O", "6k", 0.3653, 0, 0.2737]], "relaxed_in": "r²SCAN+U (U = 1.7 eV on Mn)", "starting_structure": "a calculated one, made by putting other elements into a structure from the Materials Project or the Crystallography Open Database and relaxing it with the learned potential PET-OMat"}, "ground_state": {"method": "r²SCAN+U", "program": "dft", "energy_above_hull_meV_per_atom": 0, "band_gap_eV": 1.18, "band_gap_with_spin_orbit_eV": 1.19, "magnetic_order": "antiferromagnetic"}, "notes_on_the_results": {"notes": ["The gap with spin–orbit coupling is HSE06's, plus the 0.02 eV that the coupling adds to the gap in r²SCAN+U on this structure."]}, "run_times": {"this_property": ["HSE06 single point with band energies (18 atoms, 40 k-points, bands at 7 k-points, spin-polarised): 42 s on 16 vCPUs (AMD EPYC)."]}}